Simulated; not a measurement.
{"property": "capture of carriers at a defect's level", "host": "wurtzite ZnO", "formula": "ZnO", "space_group": "P6_3mc", "defect": "Ag on a site of Zn", "symbol": "Ag_Zn", "level": "(0/-1)", "series": ["Capture at the levels of Ag_Zn in wurtzite ZnO", "Capture at the (0/-1) level of Ag_Zn in wurtzite ZnO, alone and with a neighbouring defect", "Capture at the (0/-1) level of defects on a site of Zn in wurtzite ZnO", "Capture at the (0/-1) level of Ag on a cation's site, in several hosts"], "method": "Every value is calculated by DFT, and not measured, in our plane-wave PAW DFT code. Each is under its method's name: the screened hybrid HSE06; DD-r²SCAN, which is r²SCAN with a share of 1/ε∞ = 0.229 of unscreened exact exchange; the middle-range hybrid HISS; or plain r²SCAN, whose gap is too narrow. The cell has 140 sites, on r²SCAN's lattice, with one mean-value k-point and smooth cutoffs centred on 510 eV (HSE06 and HISS) and 540 eV (DD-r²SCAN and r²SCAN). Each charge's start came from a search of many sites, shapes and spins in r²SCAN and HSE06, on an earlier build. HSE06 relaxed those starts. To find two states that a downhill path joins, one charge's structure is then given the other charge and relaxed. Each method relaxed both states at those spins, and followed each along the line through the minima, with closed shells kept unpolarised. Lower electronic states were searched for at both minima's structures, and not at the other points. The points take a looser SCF tolerance than the default, which moved a test's energy by under 0.2 meV. Where the carrier leaves its orbital on the defect, the difference of the two curves is extended as a straight line. Levels have Kumagai and Oba's correction (Phys. Rev. B 89, 195205), and count from that method's own band edges. The ions beyond the cell are added, as a second vibration that a point charge displaces, to the relaxation energies, Huang–Rhys factors, light, barriers and cross-sections. Cross-sections follow Alkauskas, Yan and Van de Walle (Phys. Rev. B 90, 075202), on each method's anharmonic curves. All take HSE06's electron–phonon coupling with the bands within 26 meV of the edge, uncorrected for the cell's charge, and a point charge's Sommerfeld factor at HSE06's harmonic mean mass. That analysis is by our own code. There is no spin–orbit coupling, dispersion term, vibrational entropy or narrowing of the gap by vibrations.", "lab_check": {"result": "This kind missed most of the marks that were set before it was compared with measurements. Only its levels passed. The figures are HSE06's, mostly for Si, Ge and GaN, and no gate oxide or silicon nitride was checked.", "levels": "Passed in HSE06 and DD-r²SCAN, and missed in the other two. 55 of 57 were found, and missed by 0.13 eV on average (10% of the gap), and by up to 0.67. DD-r²SCAN's missed by 0.13, HISS's by 0.18 and r²SCAN's by 0.28. Differences within a host missed by 0.14 eV, which is 90% of their mean size, though those over 0.2 eV had the right sign in 93% of pairs. The only three in oxides (Ga₂O₃ and ZnO) were all about 0.4 eV too shallow (34 to 71% of their depth). HSE06's gaps of GaN and AlN are 8% too narrow, and the other hybrids' 5 to 16% too wide. Oxides' gaps may be further off.", "relaxation_energies": "Missed. 20 were too large by 0.17 eV on average (53% of the measured mean), as an offset and not a factor, and the other hybrids' were larger still. In GaN about 0.07 eV of that comes from how the measured ones are defined. Changes within a host were good to 28%, and those over 0.1 eV had the right sign in 96% of pairs. Ten phonon energies were 37% too low, largely as they leave out the ions beyond the cell.", "light": "Missed. All 16 energies were too low, by 0.45 eV on average (17%; DD-r²SCAN's missed by 12% and HISS's by 11%) and by up to 1.3 in ZnO, though changes over 0.2 eV within a host all had the right sign. Ten widths in GaN were within 11% on average, but their order was unreliable.", "cross_sections": "Missed badly. 30 of 44 got a value. The 16 that release under three times their relaxation energy were off by a median factor of 10, and by up to 10⁵. The other 14 were off by a median factor of about 6,000, and by up to 10¹⁰ or more, nearly all too low, as were all 7 at attractive centres.", "barriers": "Missed. The cross-sections' own had a value for only 11, which missed by 0.02 eV on average, or as much as their size. Of the 16 classical barriers on the curves, 8 were under 0.1 eV, and the rest were 0.12 to 2.3 eV. So a high barrier or a small cross-section here doesn't show that the real capture is slow."}, "known_error": "A random sample, of 69 levels of 25 defects, was repeated in HSE06 in a cell about twice as large, at one k-point. In gaps over 2 eV the levels moved by 0.3% of the gap on average, the relaxation energies by 1.5% of their mean and the barriers by 5% of theirs. In narrower gaps those were 1.3%, 7% and 27%, the last mostly in a few cases. Cross-sections typically moved under twofold, but at worst by over 10⁵ (in Ge). By the later, fuller set of those repeats, about one in nine distances between the minima, and one in seven Huang–Rhys factors, moved by 10% or more. Searching 26 crossings in all coordinates changed their barriers by about 20% of their mean, and lowered 5 by over 0.1 eV. In a small cell, VASP's HSE06 repeated 172 sums of the two relaxation energies to 0.3% of their mean in the wider gaps, and to 0.5% in the narrower. In one more it ended in another electronic state, and was 55% higher. A barrier that rests on an extended curve is rough. Searching 61 defects again, with three times the random moves, found a lower state at 7 of their 183 stable charges (4%).", "definitions": "Q is the mass-weighted distance along the straight line from the higher charge's minimum (x = 0) to the lower's (x = 1). A charge's relaxation energy is its energy at the other's structure above its own minimum. Its phonon energy is from the cell's curvature along Q about that minimum, and its Huang–Rhys factor counts the phonons in its relaxation. A barrier on the curves is the least classical energy at which the two states meet, with the carrier at its band's edge. Tunnelling or a crossing off the line can make a real activation energy far lower, and a repulsive centre's field adds to it. Marcus's is (released − λ)²/4λ, for the mean relaxation energy λ, where the two are within twofold. A capture is inverted if it releases more than the final charge's relaxation energy. Light's energies are vertical ones, between the level and that band's edge. They're given where they lie in the gap and both charges keep the carrier on the defect, and don't show that it glows. A width is at half height, for a Gaussian. It takes one vibration along the line for all those in the cell, and so is narrower than they would give wherever soft and stiff ones both take part. A cross-section is for direct capture by many phonons alone, into one final structure, and is the coefficient over √(3kT/m), with the density-of-states mass. It leaves out capture through excited or hydrogen-like states, other vibrations, Auger capture and light, so a real one can be far larger. The carrier is taken to be in its band, though many oxides trap holes by themselves. A host's atom between the sites, with an empty site beside it, has sometimes just swung aside by about 1 Å, with its bonds whole. A small v is a vacancy.", "notes_with_values_in_HSE06_unless_they_name_another_method": ["Some of these results are doubtful; see the notes after them."], "band_gap_eV": {"HSE06": 2.54, "DD-r²SCAN": 3.35, "HISS": 3.46, "r²SCAN": 1.26}, "level_above_valence_band_eV": {"HSE06": 1.14, "DD-r²SCAN": 1.5, "HISS": 1.5, "r²SCAN": 0.51}, "distance_between_the_minima_u½Å": {"HSE06": 1.9, "DD-r²SCAN": 1.87, "HISS": 1.82, "r²SCAN": 3.26}, "longest_move_of_an_atom_Å": {"HSE06": 0.17, "DD-r²SCAN": 0.18, "HISS": 0.19, "r²SCAN": 0.23}, "part_of_each_relaxation_energy_from_ions_beyond_the_cell_eV": 0.21, "states": [{"charge": 0, "net_spin_μB": 1, "structure_in_HSE06": "One Ag lies on a 4-fold site of Zn, with 4 O at 2.09 to 2.23 Å.", "relaxation_is_a_rough_one_from_an_extended_curve_in": "r²SCAN", "relaxation_energy_eV": {"HSE06": 0.68, "DD-r²SCAN": 0.73, "HISS": 0.85, "r²SCAN": 0.45}, "phonon_energy_meV": {"HSE06": 37, "DD-r²SCAN": 39, "HISS": 45, "r²SCAN": 14}, "Huang_Rhys_factor": {"HSE06": 16.0, "DD-r²SCAN": 16.0, "HISS": 17.0, "r²SCAN": 20.0}}, {"charge": -1, "net_spin_μB": 0, "structure_in_HSE06": "One Ag lies on a 4-fold site of Zn, with 4 O at 2.28 to 2.29 Å.", "relaxation_energy_eV": {"HSE06": 0.79, "DD-r²SCAN": 0.83, "HISS": 0.94, "r²SCAN": 0.56}, "phonon_energy_meV": {"HSE06": 35, "DD-r²SCAN": 36, "HISS": 40, "r²SCAN": 17}, "Huang_Rhys_factor": {"HSE06": 20.0, "DD-r²SCAN": 20.0, "HISS": 21.0, "r²SCAN": 24.0}}], "electron_capture": {"reaction": "Ag_Zn(0) + e⁻ → Ag_Zn(-1)", "centre": "neutral", "energy_released_eV": {"HSE06": 1.41, "DD-r²SCAN": 1.84, "HISS": 1.97, "r²SCAN": 0.75}, "barrier_on_the_curves_eV": {"r²SCAN": 0.01}, "Marcus's_barrier_eV": {"HSE06": 0.15, "DD-r²SCAN": 0.36, "HISS": 0.32, "r²SCAN": 0.03}, "emitted_light_eV": {"HSE06": 0.62, "DD-r²SCAN": 1.01, "HISS": 1.03, "r²SCAN": 0.19}, "its_width_at_0_K_eV": {"HSE06": 0.46, "DD-r²SCAN": 0.48, "HISS": 0.52}, "absorbed_light_that_frees_the_carrier_eV": {"HSE06": 2.09, "DD-r²SCAN": 2.58, "HISS": 2.81}, "doubts_on_the_cross_section": "With the coupling at Ag_Zn(0) instead, HSE06 gives 1.6e-18 cm².", "direct_multiphonon_cross_section_at_300_K_cm²": {"HSE06": 3.8e-17, "DD-r²SCAN": 6.6e-19, "HISS": 9.5e-19}, "its_range_among_the_hybrids_in_decades": 1.8, "in_HSE06": {"coupling_eV_per_u½Å": 0.012, "coupling_taken_at": "Ag_Zn(-1)", "Sommerfeld_factor_at_300_K": 1.0, "coefficient_at_300_K_cm³_per_s": 9e-10, "cross_section_cm²": {"150 K": 2.7e-17, "450 K": 5.6e-17}, "its_activation_energy_near_300_K_eV": 0.02}}, "hole_capture": {"reaction": "Ag_Zn(-1) + h⁺ → Ag_Zn(0)", "centre": "attractive", "energy_released_eV": {"HSE06": 1.14, "DD-r²SCAN": 1.5, "HISS": 1.5, "r²SCAN": 0.51}, "barrier_rests_on_an_extended_curve_in": "HSE06, DD-r²SCAN, HISS and r²SCAN", "barrier_on_the_curves_eV": {"HSE06": 0.09, "r²SCAN": 0.0}, "Marcus's_barrier_eV": {"HSE06": 0.05, "DD-r²SCAN": 0.17, "HISS": 0.1, "r²SCAN": 0.0}, "emitted_light_eV": {"HSE06": 0.45, "DD-r²SCAN": 0.77, "HISS": 0.65}, "its_width_at_0_K_eV": {"DD-r²SCAN": 0.4, "HISS": 0.44}, "absorbed_light_that_frees_the_carrier_eV": {"HSE06": 1.93, "DD-r²SCAN": 2.34, "HISS": 2.43, "r²SCAN": 1.07}, "doubts_on_the_cross_section": "With the coupling at Ag_Zn(-1) instead, HSE06 gives 3.7e-17 cm². A value over 2.5e-14 cm² passes what s-wave scattering allows at 300 K, so it only shows that the capture is very fast.", "direct_multiphonon_cross_section_at_300_K_cm²": {"HSE06": 5.7e-14, "DD-r²SCAN": 1.9e-15, "HISS": 1.4e-14}, "its_range_among_the_hybrids_in_decades": 1.5, "in_HSE06": {"coupling_eV_per_u½Å": 0.048, "coupling_taken_at": "Ag_Zn(0)", "Sommerfeld_factor_at_300_K": 15.0, "coefficient_at_300_K_cm³_per_s": 5.1e-07, "cross_section_cm²": {"150 K": 6.6e-14, "450 K": 6e-14}, "its_activation_energy_near_300_K_eV": 0.0}}, "agreement_between_methods": {"the_level_lies": {"in the gap's lower half": "HSE06, DD-r²SCAN, HISS and r²SCAN"}, "the_lower_barrier_on_the_curves_is": {"neither, within 0.05 eV or both too high": "HSE06 and r²SCAN", "the hole's": "DD-r²SCAN and HISS"}, "the_electron's_capture_is": {"inverted": "HSE06, DD-r²SCAN, HISS and r²SCAN"}, "the_hole's_capture_is": {"inverted": "HSE06, DD-r²SCAN, HISS and r²SCAN"}, "range_of_λ_among_the_hybrids_as_percent_of_its_mean": 19}, "atoms_in_HSE06": {"orbital_that_takes_the_carrier": "By Löwdin's projections at x = 0.5 and one k-point, which can make like atoms differ, it has 37% on Ag1 (mostly d), 27% on O1 (mostly p) and 16% on O2 (mostly p), and 2% on the half of the atoms that is furthest from the defect.", "bonds_and_near_distances_that_change_most_Å_from_0_to_-1": ["O1–O2 3.42 → 3.71", "O1–Ag1 2.091 → 2.285", "O2–Ag1 2.140 → 2.289", "O1–Zn1 1.995 → 1.912", "O3–Ag1 2.216 → 2.287", "Zn2–O1 1.987 → 1.920", "Zn3–O1 1.976 → 1.912"], "columns": "atom | place at x = 0, in Å from the defect's middle | move to x = 1, in Å | moments at x = 0 and 1, in μB | Bader charges likewise", "nearest_atoms": ["Ag1 | 0.00 0.00 0.00 | -0.01 0.00 0.07 | 0.44 0.00 | 0.90 0.56", "O1 | 0.03 -1.97 -0.71 | -0.04 -0.17 -0.04 | 0.26 0.00 | -1.13 -1.28", "O2 | 1.76 0.98 -0.72 | 0.08 0.11 -0.01 | 0.15 0.00 | -1.20 -1.28", "O3 | -1.82 1.05 -0.70 | -0.03 0.04 -0.03 | 0.03 0.00 | -1.27 -1.28", "O4 | -0.03 0.01 2.23 | 0.02 0.00 0.12 | 0.02 0.00 | -1.28 -1.28", "Zn1 | -1.64 -2.80 -0.01 | 0.00 -0.02 0.00 | 0.01 0.00 | 1.31 1.30", "Zn2 | 0.00 -1.85 -2.69 | -0.01 -0.01 0.05 | 0.01 0.00 | 1.31 1.31", "Zn3 | 1.66 -2.83 0.01 | -0.04 0.01 -0.01 | 0.01 0.00 | 1.31 1.30"]}, "curves_in_HSE06": {"columns": "x | Q in u½Å | the cell's energy in eV above its own minimum, of Ag_Zn(0) | of Ag_Zn(-1). Brackets mark a point that the curve leaves out, as one charge's electrons are changing their state there or before it, and a dash one that wasn't obtained.", "points": ["-1.77 | -3.37 | 2.638 | (5.336)", "-1.36 | -2.59 | 1.433 | 3.800", "-0.95 | -1.80 | 0.632 | 2.465", "-0.51 | -0.97 | 0.167 | 1.406", "0.00 | 0.00 | 0.000 | 0.582", "0.25 | 0.48 | 0.035 | 0.318", "0.50 | 0.95 | 0.132 | 0.137", "0.75 | 1.43 | 0.282 | 0.033", "1.00 | 1.90 | 0.473 | 0.000", "1.51 | 2.87 | (0.921) | 0.128", "2.11 | 4.02 | – | 0.577", "2.77 | 5.27 | – | 1.374", "3.51 | 6.67 | – | 2.574"]}, "host_crystal": {"primitive_cell_Å": ["3.2354 0.0000 0.0000", "-1.6177 2.8020 0.0000", "0.0000 0.0000 5.2115"], "supercell_matrix": [[2, 4, -1], [1, -3, -1], [-4, -3, -1]], "nearest_image_Å": 12.4, "means_over_directions_in_r²SCAN": {"optical_permittivity": 4.36, "static_permittivity": 9.08, "mean_longitudinal_optical_phonon_meV": 70}, "masses_of_one_band_and_valley_in_HSE06": {"electron": {"density_of_states": 0.25, "harmonic_mean": 0.25}, "hole": {"density_of_states": 1.7, "harmonic_mean": 0.7}}}, "notes_on_the_results": {"notes_with_values_in_HSE06_unless_they_name_another_method": ["In r²SCAN an atom ended over 0.25 Å from its start, so the values are for another structure than HSE06's."]}, "run_times": ["HSE06 relaxation and search for lower electronic states in our DFT code, 3 runs (140 atoms): 16 to 31 s each on one H200.", "HSE06 in our DFT code: both charges' relaxations, the points of both curves, and the searches for lower electronic states (140 atoms): 213 s on one H100.", "HSE06 relaxation of the perfect supercell, and band edges in the primitive cell, in our DFT code (140 atoms): 13 s on one H200.", "HSE06 electron–phonon couplings with the band edges in our DFT code (140 atoms): 113 s on one H100.", "DD-r²SCAN in our DFT code: both charges' relaxations, the points of both curves, and the searches for lower electronic states (140 atoms): 279 s on one H100.", "DD-r²SCAN relaxation of the perfect supercell, and band edges in the primitive cell, in our DFT code (140 atoms): 17 s on one H200.", "HISS in our DFT code: both charges' relaxations, the points of both curves, and the searches for lower electronic states (140 atoms): 252 s on one H100.", "HISS relaxation of the perfect supercell, and band edges in the primitive cell, in our DFT code (140 atoms): 26 s on one H200.", "r²SCAN in our DFT code: both charges' relaxations, the points of both curves, and the searches for lower electronic states (140 atoms): 601 s on 32 vCPUs (AMD EPYC).", "r²SCAN relaxation of the perfect supercell, and band edges in the primitive cell, in our DFT code (140 atoms): 12 s on 32 vCPUs (AMD EPYC)."]}